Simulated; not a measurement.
{"formula": "CsZnVP6O18", "space_group": "P1", "property": "effective masses", "method": {"name": "r²SCAN+U without spin–orbit coupling or phonons, as the bare bands' conductivity masses, averaged over each edge's carriers at 300 K", "program": "The DFT code and BoltzTraP2 26.3.1"}, "notes": ["A carrier's mass is the harmonic mean over directions.", "The distance to the next band is the least at one k-point, among the states within 0.1 eV of the edge.", "A density-of-states mass is that of one band with both spins which would hold as many carriers.", "The moments are held in their order, which a real crystal may have lost at 300 K. Another order, even of nearly the same energy, can halve or double a heavy mass.", "Values are capped at 50 mₑ. A heavier mass is only rough, and the interpolation's noise can make it far too light.", "These masses can depend strongly on the U, and with the same U two codes differed by a quarter in one of our tests. Real carriers in such a crystal may hop as small polarons, which are left out.", "Coordinates of k are in the reciprocal axes of the conventional cell.", "The remaining notes are on the crystal's structure and ground state.", "In our tests on oxides, the gap in r²SCAN with a U missed measured ones by 0.5 eV on average, and was about as often too wide as too narrow.", "r²SCAN+U can choose the wrong magnetic order, or give one to a crystal that really has none."], "caution": "Some of these results are doubtful; see the notes after them.", "structure": {"cell": {"a": 6.338, "b": 8.385, "c": 8.45, "alpha": 104.52, "beta": 106.38, "gamma": 101.29}, "sites": [["Cs", "1a", -0.034, 0.0062, 0.0013], ["Zn", "1a", 0.436, 0.8234, 0.2534], ["V", "1a", 0.475, 0.281, 0.8276], ["P", "1a", 0.3359, 0.6424, 0.8442], ["P", "1a", 0.3663, 0.8751, 0.6307], ["P", "1a", 0.5403, 0.2319, 0.4459], ["P", "1a", 0.5681, 0.4656, 0.2325], ["P", "1a", 0.9589, 0.3295, 0.7469], ["P", "1a", 0.9471, 0.776, 0.3238], ["O", "1a", 0.0739, 0.5221, 0.764], ["O", "1a", 0.1034, 0.8512, 0.5278], ["O", "1a", 0.0927, 0.7675, 0.2139], ["O", "1a", 0.1366, 0.2365, 0.7808], ["O", "1a", 0.3556, 0.7039, 0.6837], ["O", "1a", 0.4414, 0.0281, 0.7927], ["O", "1a", 0.399, 0.5633, 0.2012], ["O", "1a", 0.3584, 0.7928, -0.0098], ["O", "1a", 0.4178, 0.2477, 0.5748], ["O", "1a", 0.4464, 0.08, 0.2868], ["O", "1a", 0.4961, 0.5338, 0.8703], ["O", "1a", 0.5514, 0.3158, 0.0824], ["O", "1a", 0.5106, 0.8741, 0.5202], ["O", "1a", 0.5551, 0.4019, 0.3936], ["O", "1a", 0.8114, 0.3264, 0.8567], ["O", "1a", 0.7775, 0.8743, 0.2925], ["O", "1a", 0.8267, 0.5844, 0.313], ["O", "1a", 0.8055, 0.2517, 0.5456]], "relaxed_in": "r²SCAN+U (U = 1 eV on V)", "starting_structure": "a calculated one from the Materials Project"}, "values": {"electron_mass_mₑ": 31, "electron_masses_by_direction_mₑ": {"along a": 11, "at 12° from b": "over 50", "at 4° from the normal to the ab plane": "over 50"}, "electron_density_of_states_mass_mₑ": 10, "effective_density_of_conduction_states_at_300_K_per_cm3": 8.5e+20, "conduction_bottom_at": "zone-boundary point k = (0.5, −0.5, 0)", "distance_to_the_next_conduction_band_of_its_spin_eV": 1.87, "distance_to_the_conduction_bottom_of_the_other_spin_eV": 1.26, "hole_mass_mₑ": 25, "hole_masses_by_direction_mₑ": {"at 12° from a": 11, "at 5° from [111]": 38, "at 7° from [01−1]": "over 50"}, "hole_density_of_states_mass_mₑ": 9.2, "effective_density_of_valence_states_at_300_K_per_cm3": 7e+20, "valence_top_at": "zone-boundary point k = (0, 0, 0.5)", "distance_to_the_next_valence_band_of_its_spin_eV": 0.06, "distance_to_the_valence_top_of_the_other_spin_eV": 1.18}, "ground_state": {"method": "r²SCAN+U", "program": "dft", "energy_above_hull_meV_per_atom": 0, "magnetic_order": "ferromagnetic", "kind_of_order_is_decided_in_this_method": false}, "notes_on_the_results": {"notes": ["Electrons, whose edge lies at the zone-boundary point k = (0.5, −0.5, 0): 10.6 mₑ along a, 630 at 12° from b and 3000 at 4° from the normal to the ab plane, with a harmonic mean of 31.2. Their density-of-states mass, that of one band with both spins which would hold as many carriers as all their valleys do, is 10.4 mₑ. At the edge's own wavevector, the next band of its spin lies 2.04 eV higher. Among the states within 0.1 eV of the edge, that vertical distance falls to about 1.87 eV. The other spin's edge lies about 1.26 eV higher.", "Holes, whose edge lies at the zone-boundary point k = (0, 0, 0.5): 11.2 mₑ at 12° from a, 38.2 at 5° from [111] and 230 at 7° from [01−1], with a harmonic mean of 25.0. Their density-of-states mass, that of one band with both spins which would hold as many carriers as all their valleys do, is 9.20 mₑ. At the edge's own wavevector, the next band of its spin lies 0.14 eV lower. Among the states within 0.1 eV of the edge, that vertical distance falls to about 0.06 eV. The other spin's edge lies about 1.18 eV lower.", "The gap of these bands, 1.76 eV, is well under HSE06's, 3.47, but HSE06 can overstate the gaps of such compounds, so either may be the nearer.", "The remaining notes are on the crystal's structure and ground state.", "The magnetic order is undecided, since the lowest states are too close to rank with confidence."], "on_the_method": {"known_error": "We have no test on magnets or on bands as narrow as its electrons' and holes', whose masses depend strongly on the functional and the U, and whose real carriers often hop as small polarons."}}, "run_times": {"this_property": ["r²SCAN+U single point with band energies, 4 runs (27 atoms, 96 k-points, spin-polarised): from 91 s (bands at 60 k-points) to 3.8 min (bands at 320 k-points) on 16 vCPUs (Intel Xeon), summing to 10 min.", "BoltzTraP2, band interpolation and Boltzmann transport (27 atoms, 3 bands, 94 irreducible k-points): 3 s on 4 vCPUs (AMD EPYC).", "Together these used 2.8 vCPU-hours."]}}